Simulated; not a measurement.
{"material": "Al₃Sc(111) on ZrSi(210) (FeB structure)", "family": "metal films on silicides and a germanide", "design": {"metal": "Al3Sc(111)", "substrate": "ZrSi(210)"}, "interface": "Al₃Sc(111) on ZrSi(210) (FeB structure)", "metal_structure": "L1₂", "model": "A clean film on a clean face, at 0 K. It is strained to a common cell with at least six of its atoms to a layer, and never to a smaller one or a multiple of that, even where the two lattices match, so it usually meets the face at many different sites. The work of adhesion is the work to part them, or twice the metal's surface energy if that is less. The contact angle follows from it by the Young–Dupré equation.", "method": "r²SCAN+rVV10 with PAW at 450 eV, in the DFT code. The learned potential PET-MAD searched for the face's reconstruction and the film's placing, and DFT relaxed the lowest that it found, with the ceramic's lower half held and the film's outer layers rigid. There is no dipole correction. Each material's crystal and surface energy, and an insulator's band edges, were calculated once beforehand, and aren't among this design's timed runs.", "check_against_measurements": {"summary": "No measurement of wetting was found for these crystals, so the values are unchecked. On insulating oxides and halides, the same method's changes were 0.73 J/m² off, against 0.84 for predicting none.", "properties": {}}, "known_limit": "The work to part is the strained film's, while the metal's surface energy is the unstrained one. The contact angle, the cap on the work of adhesion and any interface energy therefore mix the two, and may be biased where the strain changes the film's area by over 5%, as it does in this cell. The size of that bias wasn't calculated.", "warnings": ["To fit the cell, the film is strained by over 7% in one direction, far more than a thick film would hold. The work to part is that strained film's, while the metal's surface energy, which sets the contact angle and caps the work of adhesion, is the unstrained one.", "The film is perfectly ordered, and none of its elements is let gather at a face. Its contact angle is only formal."], "work_of_adhesion_J_per_m2": 2.51, "work_to_part_J_per_m2": 2.51, "work_to_part_before_sides_relax_J_per_m2": 2.83, "work_to_part_by_PET_MAD_J_per_m2": 2.25, "given_back_as_sides_relax_J_per_m2": {"film": 0.19, "ceramic": 0.12}, "contact_angle_degrees": 47, "metal_surface_energy_J_per_m2": 1.5, "ceramic_surface_energy_mean_of_both_faces_J_per_m2": 1.79, "first_layer_above_highest_ceramic_atom_angstrom": 2.02, "first_layer_to_nearest_ceramic_atom": {"Al–Si": {"least_angstrom": 2.6, "mean_angstrom": 2.78, "film_atoms": 6, "film_atoms_near_the_least": 4, "near_means_within_angstrom": 0.35}, "Al–Zr": {"least_angstrom": 2.83, "mean_angstrom": 2.96, "film_atoms": 6, "film_atoms_near_the_least": 6, "near_means_within_angstrom": 0.35}, "Sc–Si": {"least_angstrom": 2.71, "mean_angstrom": 2.8, "film_atoms": 2, "film_atoms_near_the_least": 2, "near_means_within_angstrom": 0.35}, "Sc–Zr": {"least_angstrom": 3.07, "mean_angstrom": 3.23, "film_atoms": 2, "film_atoms_near_the_least": 2, "near_means_within_angstrom": 0.35}}, "in_the_top_angstrom_of_a_cell_of_the_bare_face": "4 Si and 4 Zr", "area_angstrom2": 54.7, "film_principal_strains": [0.0314, -0.0802], "angle_as_laid_between_film_shortest_in_plane_bond_and_face_shortest_repeat_degrees": 0.0, "k_mesh": [5, 3, 1], "crystals": ["ZrSi is indexed in Pnma, with a = 6.993 Å, b = 3.785 Å, c = 5.306 Å, as DFT relaxed it. It started from the Materials Project's entry mp-893, which PET-MAD relaxed first.", "Al₃Sc is indexed in Pm-3m, with a = 4.079 Å, as DFT relaxed it. It started from the Materials Project's entry mp-2121, which PET-MAD relaxed first."], "structure_relaxed_by_PET_MAD": {"cell_angstrom": [[0.0, 5.306, 0.0], [-10.306, 0.0, 0.0], [0.0, 0.0, 29.006]], "elements": ["Si", "Si", "Zr", "Zr", "Zr", "Zr", "Si", "Si", "Si", "Si", "Zr", "Zr", "Zr", "Zr", "Si", "Si", "Si", "Si", "Zr", "Zr", "Zr", "Zr", "Si", "Si", "Si", "Si", "Zr", "Zr", "Zr", "Zr", "Si", "Si", "Al", "Al", "Al", "Al", "Al", "Al", "Sc", "Sc", "Al", "Al", "Al", "Al", "Al", "Al", "Sc", "Sc", "Al", "Al", "Al", "Al", "Al", "Al", "Sc", "Sc", "Al", "Al", "Al", "Al", "Al", "Al", "Sc", "Sc"], "positions_angstrom": [[-3.272, 1.898, 5.5], [-8.425, 0.754, 5.5], [-0.593, 2.005, 5.85], [-5.746, 0.648, 5.85], [-2.663, 4.64, 6.326], [-7.816, 3.319, 6.326], [-5.083, 3.349, 6.205], [-10.236, 4.609, 6.206], [-6.059, 1.963, 8.141], [-0.906, 0.69, 8.142], [-3.336, 1.999, 8.307], [-8.488, 0.654, 8.307], [-5.422, 4.644, 8.825], [-0.268, 3.316, 8.825], [-7.848, 3.38, 8.988], [-2.694, 4.579, 8.988], [-8.773, 1.917, 10.704], [-3.625, 0.74, 10.731], [-6.047, 2.027, 10.886], [-0.897, 0.634, 10.858], [-8.106, 4.646, 11.442], [-2.955, 3.322, 11.46], [-0.227, 3.331, 11.524], [-5.388, 4.638, 11.568], [-6.362, 0.791, 13.344], [-1.186, 1.916, 13.268], [-8.788, 1.98, 13.427], [-3.63, 0.663, 13.514], [-0.541, 4.611, 13.868], [-5.683, 3.416, 13.954], [-2.95, 3.331, 14.247], [-8.137, 4.622, 14.253], [-6.935, 3.769, 16.484], [-11.979, 1.355, 15.855], [-4.443, 5.021, 16.292], [-9.554, 2.757, 16.194], [-4.296, 2.362, 16.286], [-9.584, 5.389, 16.375], [-6.919, 1.114, 16.181], [-12.126, 4.004, 16.606], [-8.589, 1.252, 18.717], [-3.524, 3.828, 18.767], [-6.043, 2.499, 18.756], [-11.17, 5.208, 18.852], [-6.028, 5.175, 18.716], [-11.132, 2.523, 18.737], [-8.617, 3.907, 18.775], [-3.416, 1.177, 18.728], [-5.133, 1.217, 21.151], [-10.286, 3.87, 21.151], [-7.71, 5.197, 21.151], [-12.863, 2.544, 21.151], [-7.71, 2.544, 21.151], [-12.863, 5.197, 21.151], [-5.133, 3.87, 21.151], [-10.286, 1.217, 21.151], [-6.851, 3.87, 23.506], [-12.004, 1.217, 23.506], [-4.274, 5.197, 23.506], [-9.428, 2.544, 23.506], [-4.274, 2.544, 23.506], [-9.428, 5.197, 23.506], [-6.851, 1.217, 23.506], [-12.004, 3.87, 23.506]]}, "structure_relaxed_by_DFT": {"cell_angstrom": [[0.0, 5.306, 0.0], [-10.306, 0.0, 0.0], [0.0, 0.0, 29.006]], "elements": ["Si", "Si", "Zr", "Zr", "Zr", "Zr", "Si", "Si", "Si", "Si", "Zr", "Zr", "Zr", "Zr", "Si", "Si", "Si", "Si", "Zr", "Zr", "Zr", "Zr", "Si", "Si", "Si", "Si", "Zr", "Zr", "Zr", "Zr", "Si", "Si", "Al", "Al", "Al", "Al", "Al", "Al", "Sc", "Sc", "Al", "Al", "Al", "Al", "Al", "Al", "Sc", "Sc", "Al", "Al", "Al", "Al", "Al", "Al", "Sc", "Sc", "Al", "Al", "Al", "Al", "Al", "Al", "Sc", "Sc"], "positions_angstrom": [[-3.272, 1.898, 5.5], [-8.425, 0.754, 5.5], [-0.593, 2.005, 5.85], [-5.746, 0.648, 5.85], [-2.663, 4.64, 6.326], [-7.816, 3.319, 6.326], [-5.083, 3.349, 6.205], [-10.236, 4.609, 6.206], [-6.059, 1.963, 8.141], [-0.906, 0.69, 8.142], [-3.336, 1.999, 8.307], [-8.488, 0.654, 8.307], [-5.422, 4.644, 8.825], [-0.268, 3.316, 8.825], [-7.848, 3.38, 8.988], [-2.694, 4.579, 8.988], [-8.806, 1.917, 10.7], [-3.657, 0.738, 10.734], [-6.084, 2.012, 10.894], [-0.933, 0.643, 10.87], [-8.153, 4.643, 11.416], [-3.011, 3.316, 11.438], [-0.272, 3.344, 11.512], [-5.432, 4.623, 11.56], [-6.422, 0.772, 13.342], [-1.242, 1.93, 13.256], [-8.845, 1.972, 13.414], [-3.706, 0.686, 13.503], [-0.606, 4.612, 13.846], [-5.756, 3.4, 13.922], [-3.014, 3.369, 14.232], [-8.198, 4.611, 14.21], [-6.986, 3.784, 16.445], [-12.006, 1.387, 15.879], [-4.485, 5.024, 16.251], [-9.576, 2.776, 16.146], [-4.315, 2.379, 16.25], [-9.6, 5.402, 16.332], [-6.934, 1.128, 16.166], [-12.157, 4.035, 16.587], [-8.618, 1.251, 18.703], [-3.531, 3.824, 18.752], [-6.067, 2.5, 18.725], [-11.191, 5.216, 18.829], [-6.058, 5.167, 18.688], [-11.176, 2.531, 18.705], [-8.651, 3.91, 18.707], [-3.445, 1.166, 18.658], [-5.166, 1.221, 21.117], [-10.319, 3.874, 21.117], [-7.742, 5.201, 21.117], [-12.895, 2.548, 21.117], [-7.742, 2.548, 21.117], [-12.895, 5.201, 21.117], [-5.166, 3.874, 21.117], [-10.319, 1.221, 21.117], [-6.883, 3.874, 23.472], [-12.036, 1.221, 23.472], [-4.307, 5.201, 23.472], [-9.46, 2.548, 23.472], [-4.307, 2.548, 23.472], [-9.46, 5.201, 23.472], [-6.883, 1.221, 23.472], [-12.036, 3.874, 23.472]]}, "run_times": ["search of a film's placings with PET-MAD (64 atoms): 54 s on 16 vCPUs (AMD EPYC).", "r²SCAN+rVV10 relaxation of a slab, 5 runs (32 to 64 atoms): 53 to 111 s each on 16 vCPUs (AMD EPYC)."]}